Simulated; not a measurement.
{"formula": "C10H6Cl4CuF2N2", "space_group": "P-1", "property": "band gap", "method": {"name": "HSE06, without phonons or spin–orbit coupling", "program": "dft", "known_error": "In our tests on 44 magnetic insulators of 3d metals, HSE06 missed the measured gap, mostly an edge of absorption, by 0.7 eV on average, and was usually too wide."}, "notes": ["Excitations within a partly filled d shell can absorb light far below this gap.", "Coordinates of k are in the reciprocal axes of the conventional cell.", "The remaining notes are on the crystal's structure and ground state.", "r²SCAN binds monovalent Cu in halides too weakly against divalent Cu and the metal, by 0.3 to 0.5 eV for each Cu atom in our tests against measurement. So it makes the real CuCl, CuBr and CuI unstable, and halides with less Cu too stable.", "r²SCAN+rVV10 can choose the wrong magnetic order, or give one to a crystal that really has none."], "values": {"band_gap_eV": 3.4, "gap_type": "indirect, but nearly direct", "valence_top_at": "zone-boundary point k = (0.5, 0.5, 0.5)", "conduction_bottom_at": "zone-boundary point k = (0, 0.5, 0.5)", "least_direct_gap_eV": 3.41, "least_direct_gap_at": "zone-boundary point k = (0.5, 0.5, 0)", "sizes_of_the_largest_moments_within_atomic_spheres_μB": {"Cu": 0.69}}, "structure": {"cell": {"a": 7.299, "b": 8.711, "c": 10.383, "alpha": 86.92, "beta": 84.3, "gamma": 82.22}, "sites": [["Cu", "2i", 0.1278, 0.3825, 0.1191], ["C", "2i", -0.0078, 0.3497, 0.7242], ["C", "2i", 0.089, 0.2588, 0.6288], ["C", "2i", 0.1356, 0.5581, 0.642], ["C", "2i", 0.2136, 0.318, 0.5367], ["C", "2i", 0.2365, 0.4723, 0.5433], ["C", "2i", 0.2524, 0.0918, 0.9902], ["C", "2i", 0.3331, 0.988, 0.8975], ["C", "2i", 0.3822, 0.2964, 0.8855], ["C", "2i", 0.4434, 0.0435, 0.7941], ["C", "2i", 0.4689, 0.1982, 0.7914], ["N", "2i", 0.018, 0.4985, 0.7315], ["N", "2i", 0.2708, 0.2421, 0.9833], ["H", "2i", 0.1052, 0.6955, 0.2029], ["H", "2i", 0.2869, 0.249, 0.4593], ["H", "2i", 0.3272, 0.5264, 0.4711], ["H", "2i", 0.3116, 0.8671, 0.9072], ["H", "2i", 0.4001, 0.4181, 0.8831], ["H", "2i", 0.4876, 0.0336, 0.2793], ["Cl", "2i", 0.127, 0.0262, 0.1263], ["Cl", "2i", 0.1474, 0.6336, 0.9697], ["Cl", "2i", 0.1536, 0.7524, 0.6454], ["Cl", "2i", 0.3876, 0.3637, 0.2234], ["F", "2i", 0.0599, 0.1103, 0.6263], ["F", "2i", 0.4191, 0.7455, 0.3047]], "relaxed_in": "r²SCAN+rVV10", "starting_structure": "a measured one from the Crystallography Open Database"}, "ground_state": {"method": "r²SCAN+rVV10", "program": "dft", "energy_above_hull_meV_per_atom": 272, "band_gap_eV": 1.54, "magnetic_order": "antiferromagnetic"}, "run_times": {"this_property": ["HSE06 single point with band energies (50 atoms, 12 k-points, bands at 6 k-points, spin-polarised): 76 s on 32 vCPUs (AMD EPYC)."]}}